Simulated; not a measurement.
{"formula": "Ca2Y2Rh3", "space_group": "R-3m", "property": "electric field gradients and quadrupole couplings", "method": {"name": "r²SCAN", "program": "dft", "known_error": "In our tests on 74 crystals, 83 quadrupole couplings of various elements lay typically 10% from the measured ones, and within 25% four times in five, though small ones can be far off."}, "notes": ["The gradients are for atoms at rest. Vzz is the tensor's principal value of largest size. A coupling is the size of eQVzz/h, for the isotope's tabulated quadrupole moment Q (Stone, IAEA, INDC(NDS)-0833, 2021). A site's number counts its element's sites in the structure's order."], "caution": "Some of these results are doubtful; see the notes after them.", "values": {"sites": {"Ca": {"Vzz_1e21_V_per_m2": -1.52, "asymmetry": 0.0, "Vzz_axis": "along c (towards a neighbouring Rh)", "isotope": "43Ca", "quadrupole_coupling_size_MHz": 1.5, "highest_NQR_line_MHz": 0.322}, "Y": {"Vzz_1e21_V_per_m2": 4.26, "asymmetry": 0.0}, "Rh1": {"Vzz_1e21_V_per_m2": -3.1, "asymmetry": 0.0}, "Rh2": {"Vzz_1e21_V_per_m2": -1.33, "asymmetry": 0.0}}}, "structure": {"cell": {"a": 4.768, "c": 24.442}, "sites": [["Ca", "6c", 0, 0, 0.126], ["Y", "6c", 0, 0, 0.3757], ["Rh", "3a", 0, 0, 0], ["Rh", "6c", 0, 0, 0.2586]], "relaxed_in": "r²SCAN", "starting_structure": "a calculated one from the Alexandria database"}, "ground_state": {"method": "r²SCAN", "program": "dft", "energy_above_hull_meV_per_atom": 54, "magnetic_order": "none"}, "notes_on_the_results": {"notes": ["At Y, Rh1 and Rh2, a coarser mesh of k-points may change the gradient by up to a quarter, or by 0.04 × 10²¹ V/m² where it is small."]}, "run_times": {"this_property": ["r²SCAN single point with electric field gradients (7 atoms, 2,916 k-points): 11 s on 16 vCPUs (AMD EPYC).", "r²SCAN single point with electric field gradients (7 atoms, 1,323 k-points): 19 s on 4 vCPUs (AMD EPYC).", "Together these used 4.2 vCPU-minutes."]}}